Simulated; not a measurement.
{"formula": "V5Co8", "space_group": "R-3m", "property": "orbital make-up of the electronic states", "method": {"name": "r²SCAN, with Löwdin's projections of the states", "program": "our DFT code", "known_error": "In our tests on 61 crystals, our DFT code and VASP agreed within 0.05 eV on a centre and 1 point on a share nine times in ten, but another choice of orbitals often changes a share by 10 to 60% of itself, and typically moves a centre by 0.1 eV, or by 0.3 for an early metal's d and 0.7 for a metal's p."}, "notes": ["Our DFT code projects the states on free atoms' orbitals, made orthogonal by Löwdin's method, and our own script averages over energy, so counts and shares are approximate.", "A shell's centre is the mean energy of the middle 80% of its filled states, over all its element's atoms, and its marks are the means around their 10% and 90% points. Its count includes its share of the bonds, so a formally empty shell has one too.", "Energies are from the Fermi level, and states are counted down to −12 eV, or −17 for V 3d. A shell may have gaps between its marks, so its centre is a mean and needn't be a level. Weight in a distant band can pull a mark far out, and the centre too.", "Densities of states are of both spins, and are converged to about 5%, except beside narrow peaks and in dips. Those at the Fermi level are averaged over about 0.1 eV, so beside a steep edge they take in its tail.", "The rest of the states lies in shells that aren't named, such as most elements' outer s, or in no orbital, as between the atoms. Most metals' empty p shells aren't projected on, so their neighbours' counts and shares take in part of that weight.", "The remaining notes are on the crystal's structure and ground state.", "r²SCAN puts the magnetic metals Cr, Fe and Co too low in energy beside many of their compounds, so one that has been made can seem unstable, most of all where that element is among its competing phases.", "r²SCAN can give a metal moments that are too large, or that the real one lacks, and can choose the wrong order."], "values": {"filled_shells": {"V 3d": {"electrons_per_atom": 4.0, "centre_eV": -2.07, "lower_mark_eV": -4.3, "upper_mark_eV": -0.5}, "Co 3d": {"electrons_per_atom": 7.8, "centre_eV": -2.77, "lower_mark_eV": -4.6, "upper_mark_eV": -0.9}}, "states_at_the_fermi_level_per_eV_per_atom": 0.75, "mean_states_per_eV_per_atom_in_ranges_from_the_fermi_level": {"−1.5 to 0 eV": 1.0, "−0.3 to 0 eV": 0.9, "0 to 0.3 eV": 1.03, "0 to 1.5 eV": 1.26}, "shares_at_the_fermi_level_percent": {"Co 3d": 52, "V 3d": 38, "the rest": 10}, "states_at_the_fermi_level_per_eV_per_atom_of_its_element": {"V 3d": 0.74, "Co 3d": 0.64}}, "structure": {"cell": {"a": 4.625, "c": 25.057}, "sites": [["V", "3a", 0, 0, 0], ["V", "6c", 0, 0, 0.163], ["V", "6c", 0, 0, 0.4506], ["Co", "6c", 0, 0, 0.3481], ["Co", "18h", 0.1627, 0.8373, 0.743]], "relaxed_in": "r²SCAN", "starting_structure": "a calculated one from the Open Quantum Materials Database"}, "ground_state": {"method": "r²SCAN", "program": "our DFT code", "energy_above_hull_meV_per_atom": 120, "magnetic_order": "ferrimagnetic"}, "notes_on_the_results": {"notes": ["Within 1.5 eV of the Fermi level the density of states, per eV and atom and averaged over about 0.1 eV, is highest (1.76) at +1.40 eV. Within 1.5 eV of the Fermi level it is lowest (0.75) at the Fermi level."]}, "run_times": {"this_property": ["Our DFT code, r²SCAN single point with density of states (13 atoms, 9×9×9 k-mesh, 17×17×17 k-mesh for the density of states, spin-polarised): 3.6 min on 16 vCPUs (Intel Xeon)."]}}